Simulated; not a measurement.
{"formula": "Li2SiO3", "space_group": "Cmc2_1", "property": "relaxed structure and ground state", "method": {"name": "r²SCAN+rVV10", "program": "dft", "in_general": "The crystal is relaxed with density functional theory in a plane-wave PAW code, using r²SCAN+rVV10, with spin. That is r²SCAN, a meta-GGA functional, with the nonlocal rVV10 term for dispersion forces. DFT starts from a learned potential's guess (PET-MAD or PET-OMat) where that lies near the starting structure, and from the starting structure too where the guess goes far. A few collinear magnetic orders are tried wherever a moment survives, and the relaxation keeps the starting symmetry unless such an order lowers it. All this is at 0 K, for perfectly ordered crystals, without zero-point energy, spin–orbit coupling or a Hubbard U."}, "values": {"volume_Å3_per_atom": 9.64, "density_g_per_cm3": 2.58, "formation_energy_eV_per_atom": -2.766, "cohesive_energy_eV_per_atom": 5.53, "band_gap_eV": 6.05, "least_direct_gap_eV": 6.36, "magnetic_order": "none"}, "structure": {"cell": {"a": 9.322, "b": 5.342, "c": 4.647}, "sites": [["Li", "8b", 0.1738, 0.157, 0], ["Si", "4a", 0, 0.3276, 0.4976], ["O", "4a", 0, 0.3831, 0.8533], ["O", "8b", 0.1456, 0.1895, 0.4134]], "relaxed_in": "r²SCAN+rVV10", "starting_structure": "a measured one from the Crystallography Open Database", "before_relaxation": {"space_group": "Cmc2_1", "cell": {"a": 9.394, "b": 5.404, "c": 4.649}, "sites": [["Li", "8b", 0.1737, 0.1551, 0], ["Si", "4a", 0, 0.3297, 0.4936], ["O", "4a", 0, 0.3857, 0.8485], ["O", "8b", 0.1446, 0.1923, 0.4132]]}}, "measured": ["Measured at 298 K: a = 9.394 Å, b = 5.404 Å and c = 4.649 Å (Arima et al., Journal of the Ceramic Society of Japan, 2023; COD 1572506). The relaxed volume is 1.9% smaller. In the measured cell, the relaxed fractional coordinates put every atom within 0.03 Å of its measured place."], "notes_on_the_results": {"notes": ["Relaxed Li₂SiO₃: space group Cmc2_1, 12 atoms in the primitive cell, 9.64 Å³ per atom, 2.58 g/cm³", "Neighbours: Li has 4 O (2 at 1.91, 1 at 1.95 and 1 at 2.13 Å) [LiO₄ tetrahedron, uneven bonds, angles 99 to 119°; 1 more O at 2.74 Å]. Si has 4 O (2 at 1.59 and 2 at 1.68 Å) [SiO₄ tetrahedron, angles 103 to 117°]. O1 has 2 Si at 1.68 Å (124° apart) and 2 Li at 2.13 Å. O2 has 1 Si at 1.59 Å and 3 Li (2 at 1.91 and 1 at 1.95 Å). The shortest Li–Li distance is 2.87 Å, Si–Si 2.97 Å and Li–Si 2.97 Å.", "Formation energy: −2.766 eV per atom, from bcc Li (space group Im-3m), Si (space group Fd-3m) and O₂ molecules.", "Cohesive energy: 5.53 eV per atom, from free atoms. The elements' own are Li 1.62, Si 4.82, O 2.85. The calculated values leave out spin–orbit coupling.", "Magnetism: no moments survive from a start with parallel spins.", "Band gap (r²SCAN+rVV10): 6.05 eV, indirect, from the zone-boundary point k = (0, 0, 0.5) to Γ. The least direct gap is 6.36 eV, at Γ. Here k is in the reciprocal axes of the conventional cell."]}, "run_times": {"this_calculation": ["r²SCAN+rVV10 single point, 2 runs (12 atoms): 28 s (336 k-points) and 53 s (96 k-points, spin-polarised) on 4 vCPUs (AMD EPYC).", "r²SCAN+rVV10 relaxation (12 atoms, 96 k-points, 6 steps): 80 s on 4 vCPUs (AMD EPYC).", "r²SCAN+rVV10 single point with band energies (12 atoms, 96 k-points, bands at 115 k-points): 4 s on 16 vCPUs (AMD EPYC).", "r²SCAN+rVV10 single point with band energies, 2 runs (12 atoms, 96 k-points): 9 s (bands at 15 k-points) and 9 s (bands at 7 k-points) on 4 vCPUs (AMD EPYC).", "Together these used 13 vCPU-minutes."]}}